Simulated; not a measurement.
{"formula": "BaTiO3", "space_group": "P4mm", "property": "point defect", "of": {"defect": "B on O's site", "site": ["O", "2c", 0.5, 0, 0.5222]}, "method": {"name": "HSE06 supercell at one k-point, with the atoms relaxed from where r²SCAN left them after a search in PBEsol, and corrected for its size", "program": "VASP 6.6.1, with our DFT code for the band gap and the permittivities, and pydefect 0.10.1 for the correction", "known_error": "This sort of defect wasn't checked systematically, but donors' levels deeper than 0.1 eV were 0.3 eV from measured ones on average, and anion vacancies' 0.5 eV; those tests had no relaxation in the hybrid. This method failed a later check on impurities of many sorts, though it would have passed without the cases in Ge. It missed 11 of 52 measured levels, and we allowed at most a fifth. With each missed one put at a band edge, it was off by 17% of the gap on average, and a guess of mid-gap by 24%. That leaves out 54 more, which it hadn't settled or hadn't been run for. Of the 33 in hosts other than Ge it missed 2, and was off by 9%, against that guess's 24%."}, "notes": ["In such a compound of Ti, HSE06's gap may be too wide as well as too narrow, and the levels' depths err with it.", "The remaining notes are on the crystal's structure and ground state.", "The gap in r²SCAN is typically 20 to 30% too narrow, by our tests."], "caution": "Some of these results are doubtful; see the notes after them.", "values": {"host_band_gap_eV": 3.35, "stable_charges": null, "transition_levels": [{"charges": "+3/+2", "above_valence_band_eV": null, "below_conduction_band_eV": null}, {"charges": "+2/+1", "above_valence_band_eV": null, "below_conduction_band_eV": null}, {"charges": "+1/0", "above_valence_band_eV": null, "below_conduction_band_eV": null}]}, "structure": {"cell": {"a": 3.972, "c": 4.113}, "sites": [["Ba", "1a", 0, 0, 0], ["Ti", "1b", 0.5, 0.5, 0.4819], ["O", "1b", 0.5, 0.5, 0.0391], ["O", "2c", 0.5, 0, 0.5222]], "relaxed_in": "r²SCAN", "starting_structure": "a measured one from the Crystallography Open Database"}, "ground_state": {"method": "r²SCAN", "program": "our DFT code", "energy_above_hull_meV_per_atom": 0, "magnetic_order": "none"}, "notes_on_the_results": {"notes": ["By its imaginary polar vibration the perfect crystal would distort at 0 K, and these numbers are for the undistorted form.", "Charges from +3 to −3 were calculated, in a supercell of 60 atoms whose images lie 9.8 Å apart. There, at one mean-value k-point, away from Γ, VASP relaxed 57 defect structures with PBEsol, and then, with r²SCAN, the best at each charge that the defect held. A relaxation stops, often at its first step in the second functional, once it is predicted to gain under 4 meV more in the first or 8 meV in the second, and that gain is counted. One that runs out of steps may have up to 50 meV left. The size correction (after Kumagai and Oba) uses a static permittivity taken as 21 to over 200 by axis. In our DFT code's perturbation theory with r²SCAN a polar vibration is imaginary, at 129i cm⁻¹, so the crystal has no static permittivity of its own, and that vibration is taken as real and very soft. Each of two sites of O had its own search through the charges. The numbers here are for the site O2, on which the defect costs least in r²SCAN, to within 0.05 eV, at a charge of +3.", "VASP then relaxed the perfect cell and seven of the defect's structures in HSE06, on the same lattice. The perfect cell's atoms moved by up to 0.02 Å, which gained 0.09 eV, and the defect's structures were given the same moves beforehand. The valence-band top is the perfect cell's highest level, moved by r²SCAN's step from its k-point to the true top. The gap of 3.35 eV is HSE06's by our DFT code on r²SCAN's structure, plus the 0.04 eV by which relaxing widened it at the cell's k-point.", "With r²SCAN, VASP also ran the states that are stable or nearly so in a larger supercell, of 130 atoms whose images lie 12.6 Å apart, but at a charge of −3, a carrier that was held in the first cell didn't stay localised there. So they all keep the first cell's energies, of which that state's is less sure than usual.", "As the Fermi level rises through the gap, the defect's charge seems to go from +3 to +2, then +1, then 0. (+3/+2) isn't settled: at a charge of +2, its electron might trap itself in so polar a crystal, and no distortion that would trap it was calculated. (+2/+1) isn't settled: at a charge of +2, its electron might trap itself in so polar a crystal, and no distortion that would trap it was calculated. (+1/0) isn't settled: at a charge of +1, a further electron may well be held like the one before it, but this method can't show by how much. It isn't known whether the defect can turn negative.", "Counting from the valence-band top, the study from r²SCAN's energies, in HSE06's gap of 3.31 eV on r²SCAN's structure, has (+3/+2) not settled; (+2/+1) not settled; (+1/0) not settled. Not all of that study's levels are settled.", "At a charge of +3, it has 2 O at 1.38 Å and 1 Ba at 2.65 Å, where O had 2 Ti at 1.99 Å and 2 Ba at 2.79 Å (of which 1 Ba is now 3.49 Å away and 2 Ti are now 2.25 to 2.52 Å away), and lies 0.9 Å off the site, and one O atom has moved 1.0 Å towards the defect's site.", "At a charge of +1 it can rearrange, but the best such structure that was found misses being stable by 0.23 eV where it comes nearest: it has 1 O at 1.35 Å, 1 Ti at 2.11 Å and 1 Ba at 2.78 Å, where O had 2 Ti at 1.99 Å and 2 Ba at 2.79 Å (of which 1 Ba is now 3.03 Å away and 1 Ti is now 2.33 Å away), and lies 0.4 Å off the site, and one O atom has moved 1.0 Å towards the defect's site.", "The defect's own relaxation in HSE06 gained 0.04 eV at +3, 0.03 eV at +2, 0.05 eV at +1, 0.03 eV at 0, 0.02 eV at −1, 0.03 eV at −2 and 0.09 eV at −3.", "Not every starting structure settled in the search for a distortion that traps an electron at a charge of +1, so a lower state at a charge of 0 may have been missed.", "The levels on the other site are only for information, and are from r²SCAN's energies, counted from HSE06's valence-band top. On O1 it costs 0.26 eV more in mid-gap, and has (+3/−2) at 3.21 eV; (−2/−3) at 3.28 eV.", "These further numbers aren't settled. By HSE06's own states, at +3, +2, +1, 0, −1, −2 and −3, the metastable (+2/+1) lies 0.36 eV below the conduction-band bottom, (+3/+2) lies 0.57 eV inside the conduction band and (+1/0) lies 0.68 eV inside the conduction band.", "No charge more positive than +3 was calculated, though it may reach one, so a level may be missing. Only the nearest neighbours are listed, so longer bonds may be left out. An element's sites are numbered in the order in which the structure lists them.", "Another form of this crystal is 2 meV per atom lower, so this one may be unstable to a distortion that this supercell can't hold.", "This defect has no settled list of stable charges in HSE06 or DD-RSH-CAM, so the functionals aren't compared on those, or on whether it has donor or acceptor levels. No level has a value in two of them. These results aren't independent: each hybrid starts from r²SCAN's structures and spins and tries no other charge, and r²SCAN takes HSE06's band edges."]}, "run_times": {"this_property": ["Our DFT code, r²SCAN single point (5 atoms, 128 k-points): 5 s on 4 vCPUs (AMD EPYC).", "Our DFT code, HSE06 single point (5 atoms, 128 k-points): 11 s on 16 vCPUs (AMD EPYC).", "Our DFT code, r²SCAN single point with band energies (5 atoms, 250 k-points, bands at 4 k-points): 5 s on 4 vCPUs (AMD EPYC).", "Our DFT code, r²SCAN DFPT Γ-point phonons, permittivity and Born charges with their ground state (5 atoms, 250 k-points, further k-points of its own for the field's response): 31 s on 4 vCPUs (Intel Xeon).", "pydefect, finite-size charge corrections, 78 runs: 2 to 9 s each on 4 vCPUs, summing to 3.5 min.", "Its runs, timed or not, include those on the perfect crystal, and the semilocal search for the defect's structures."]}}